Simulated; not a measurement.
{"formula": "Rh2Se", "space_group": "Cmcm", "property": "electric field gradients and quadrupole couplings", "method": {"name": "r²SCAN+rVV10", "program": "dft", "known_error": "In our tests on 74 crystals, 83 quadrupole couplings of various elements lay typically 10% from the measured ones, and within 25% four times in five, though small ones can be far off."}, "notes": ["The gradients are for atoms at rest. Vzz is the tensor's principal value of largest size. A site's number counts its element's sites in the structure's order."], "caution": "Some of these results are doubtful; see the notes after them.", "values": {"sites": {"Rh1": {"Vzz_1e21_V_per_m2": 1.68, "asymmetry": 0.33, "Vzz_axis": "along b"}, "Rh2": {"Vzz_1e21_V_per_m2": -1.2, "asymmetry": 0.5, "Vzz_axis": "along c"}, "Se": {"Vzz_1e21_V_per_m2": -11.7, "asymmetry": 0.24}}}, "structure": {"cell": {"a": 3.713, "b": 14.761, "c": 3.949}, "sites": [["Rh", "4c", 0, 0.0605, 0.25], ["Rh", "4c", 0, 0.4299, 0.25], ["Se", "4c", 0, 0.6657, 0.25]], "relaxed_in": "r²SCAN+rVV10", "starting_structure": "a calculated one from the Alexandria database"}, "ground_state": {"method": "r²SCAN+rVV10", "program": "dft", "energy_above_hull_meV_per_atom": 73, "magnetic_order": "none"}, "notes_on_the_results": {"notes": ["At Rh1, a coarser mesh of k-points changes the gradient by 5%.", "By Löwdin's projections, Rh1's d orbitals hold 8.20 electrons, and dxy + dx²−y² − (dxz + dyz)/2 − dz² is +0.01, with z along the axis of Vzz; Rh2's d orbitals hold 8.28 electrons, and dxy + dx²−y² − (dxz + dyz)/2 − dz² is +0.15, with z along the axis of Vzz. These counts move charge from anions to cations, so they compare only between sites with like neighbours, and to about 0.03 electron. A positive imbalance makes Vzz more positive, but uneven p orbitals, which aren't counted, often outweigh it.", "At Se, a coarser mesh of k-points may change the gradient by up to a quarter, or by 0.04 × 10²¹ V/m² where it is small."]}, "run_times": {"this_property": ["r²SCAN+rVV10 single point with electric field gradients, 2 runs (6 atoms): 9 s (1,728 k-points) and 15 s (3,960 k-points) on 16 vCPUs (AMD EPYC).", "r²SCAN+rVV10 single point (6 atoms, 972 k-points): 34 s on 4 vCPUs (AMD EPYC).", "Together these used 8.7 vCPU-minutes."]}}